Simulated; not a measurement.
{"formula": "AgZn2BO4", "space_group": "I-42m", "property": "large polarons", "method": {"name": "r²SCAN, by Fröhlich's model and Feynman's solution of it, from the band masses, the Born charges and the vibrations at Γ", "program": "dft", "known_error": "In our tests on six simple semiconductors and halides, the electrons' coupling lay within 20% of the value that follows from measurements in five (listed by Devreese, arXiv:cond-mat/0004497) and was half of it in CuCl (whose measured phonon we took from memory), and holes, edges of d or f bands and compounds of Pb, Bi or Po weren't tested."}, "notes": ["Masses are in electron masses, at the polar phonons' energy from each band edge, and α is the Fröhlich coupling. The model leaves out short-range forces, which can trap a carrier whatever its α.", "Here k is in the reciprocal vectors of the cell that is given.", "The remaining notes are on the crystal's structure and ground state.", "r²SCAN puts Cu's and Ag's filled d levels too high, so such a compound's gap is typically 0.8 to 1.5 eV too narrow, and can close."], "caution": "Some of these results are doubtful; see the notes after them.", "structure": {"cell": {"a": 4.756, "c": 7.341}, "sites": [["Ag", "2a", 0, 0, 0], ["Zn", "4d", 0, 0.5, 0.25], ["B", "2b", 0, 0, 0.5], ["O", "8i", 0.1784, 0.1784, 0.3807]], "relaxed_in": "r²SCAN", "starting_structure": "a calculated one from the Alexandria database"}, "values": {"electron_frohlich_coupling": 1.11, "electron_polaron_binding_meV": 74, "electron_polaron_mass_m_e": 0.37, "hole_frohlich_coupling": 2.67, "hole_polaron_binding_meV": 181, "hole_polaron_mass_m_e": 2.9, "mean_longitudinal_polar_phonon_meV": 66}, "ground_state": {"method": "r²SCAN", "program": "dft", "energy_above_hull_meV_per_atom": 45, "magnetic_order": "none"}, "notes_on_the_results": {"notes": ["ε∞ is 4.31 and ε₀ is 10.3, and 1/ε∞ − 1/ε₀, as a mean over directions, is 0.134. The longitudinal polar modes that screen most lie between 41 and 120 meV.", "Electrons, at Γ: the conductivity mass is 0.31, and α uses ⟨√m⟩² = 0.31. Summed over the polar modes, α is 1.11, and with a mean phonon of 66 meV the length √(ħ/2mω) is 13.7 Å. The polaron is bound by 73.8 meV, and its mass is 0.37.", "Holes, at a point near k = (0.59, 0, 0): the conductivity mass is 1.5, and α uses ⟨√m⟩² = 1.7. Summed over the polar modes, α is 2.67, and with a mean phonon of 65 meV the length √(ħ/2mω) is 5.8 Å. That is only a few atomic spacings, so the model's values are rough, and the carrier may well trap itself and hop. The polaron is bound by 181 meV, and its mass is 2.9. With the band's anisotropy, the coupling is taken to add to the polaron's mass as α = 3.09 would in a round band. By direction and band, the masses run from about 0.93 to 6.2 or more, so one mass stands for them only roughly.", "With so narrow a calculated gap, ε∞ and a light band's mass can be far off, and the polarons' values with them."]}, "run_times": {"this_property": ["r²SCAN DFPT Γ-point phonons, permittivity and Born charges with their ground state (8 atoms, 200 k-points, further k-points of its own for the field's response): 80 s on 4 vCPUs (Intel Xeon Platinum 8259CL).", "r²SCAN single point with band energies, 3 runs (8 atoms, 7×7×7 k-mesh): from 8 s (bands at 1 k-point) to 13 s (bands at 99 k-points) on 4 vCPUs (AMD EPYC), summing to 31 s.", "Together these used 7.4 vCPU-minutes."]}}